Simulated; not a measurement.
{"formula": "Nb2Fe3Rh", "space_group": "P6_3/mmc", "property": "altermagnetism and spin splitting", "method": {"name": "r²SCAN", "program": "dft", "known_error": "Its classing of a given order agreed with a second analysis for all 137 antiferromagnets in our tests, so it is as sure as the calculated order and structure."}, "notes": ["In the calculated order, spins are parallel out to 4.26 Å, and opposed in all of the Fe–Fe pairs at 4.33 Å and in 2/5 at 4.92 Å. The real crystal's pattern can be another.", "The remaining notes are on the crystal's structure and ground state.", "r²SCAN puts the magnetic metals Cr, Fe and Co too low in energy beside many of their compounds, so one that has been made can seem unstable, most of all where that element is among its competing phases.", "r²SCAN can give a metal moments that are too large, or that the real one lacks, and can choose the wrong order."], "values": {"is_altermagnet": false, "largest_spin_moment_within_a_sphere_μB": 2.71, "best_other_order_less_best_altermagnet_meV_per_magnetic_atom": -204}, "structure": {"cell": {"a": 4.918, "c": 8.134}, "sites": [["Nb", "4f", "1/3", "2/3", 0.0574], ["Fe", "6h", 0.8269, 0.6538, 0.25], ["Rh", "2a", 0, 0, 0]], "relaxed_in": "r²SCAN", "starting_structure": "a calculated one from the Alexandria database"}, "ground_state": {"method": "r²SCAN", "program": "dft", "energy_above_hull_meV_per_atom": 59, "magnetic_order": "antiferromagnetic"}, "notes_on_the_results": {"notes": ["It isn't an altermagnet, since an inversion takes one spin's atoms to the other's, which makes the two spins' bands the same at every k-point. Of the orders that were searched, the best altermagnet lies 204 meV per Fe higher. That compares the best order of each sort on the structure and k-points of the search's rougher runs, and so leaves out what each gains by relaxing."]}}